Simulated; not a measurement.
{"formula": "CuInGa4Se8", "space_group": "P-42m", "property": "surface energy and band edges", "of": {"face": "(1 0 3)", "termination": "Se, with Se at 0.17 Å and Ga at 0.34 Å beneath it as cut"}, "method": {"name": "r²SCAN+rVV10 on a slab, with HSE06 for the band edges that are marked so", "program": "dft", "known_error": "In our tests on ten faces, ionisation energies were on average 0.4 eV off in HSE06 and 0.8 in r²SCAN, and up to 1.1 and 1.7 too low (MgO), and seven faces' affinities 0.3 and 0.4 eV off on average, and up to 0.9 and 1.2; the surface energy is untested."}, "notes": ["The band edges are the crystal's own, and leave out the face's states in the gap.", "The cut breaks 3.7 Ga–Se (2.39 to 2.48 Å), 1.8 Cu–Se (2.41 Å) and 1.8 In–Se (2.59 Å) bonds per nm², for the two new faces together.", "The slab is bare and stoichiometric. A learned potential (PET-OMat) chose its cut and starting positions, from which r²SCAN+rVV10 relaxed it, with its middle held. A reconstruction may have been missed.", "The remaining notes are on the crystal's structure and ground state.", "r²SCAN+rVV10 puts Cu's and Ag's filled d levels too high, so such a compound's gap is typically 0.6 to 1.1 eV too narrow, and can close."], "structure": {"cell": {"a": 5.459, "c": 11.344}, "sites": [["Cu", "1a", 0, 0, 0], ["In", "1b", 0.5, 0.5, 0.5], ["Ga", "4m", 0, 0.5, 0.2376], ["Se", "4n", 0.2212, 0.2212, 0.3729], ["Se", "4n", 0.2634, 0.2634, 0.8862]], "relaxed_in": "r²SCAN+rVV10", "starting_structure": "a calculated one, made by putting other elements into a structure from the Materials Project or the Crystallography Open Database and relaxing it with the learned potential PET-OMat", "slab": {"atoms": 84, "thickness_A": 18.7, "surface_cell": {"a": 5.46, "b": 19.92, "gamma": 90.0}}}, "values": {"surface_energy_J_per_m2": 0.65, "ionisation_energy_eV": 5.54, "electron_affinity_eV": 4.82, "ionisation_energy_hse06_eV": 6.07, "electron_affinity_hse06_eV": 4.67, "gap_at_face_eV": 0.53, "filled_surface_states_above_valence_top_eV": 0.19, "tensile_surface_stress_averaged_over_directions_N_per_m": 0.3, "outer_atoms_move_out_from_slab_middle_A": {"Se": 0.08}}, "ground_state": {"method": "r²SCAN+rVV10", "program": "dft", "energy_above_hull_meV_per_atom": 8, "magnetic_order": "none"}, "notes_on_the_results": {"notes": ["Another cut of this face gives 0.67 J/m²."]}, "run_times": {"this_property": ["The learned potential PET-OMat, first guess at the structure, which DFT may not use (14 atoms): 7 s on 4 vCPUs (Intel Xeon).", "The learned potential PET-OMat, screening and relaxations of candidate slabs, 3 runs (at most 128 atoms): from 78 s (1 face) to 8.1 min (13 faces) on 16 vCPUs, summing to 11 min.", "r²SCAN+rVV10 relaxation in a fixed cell, 8 runs (cell with vacuum): from 31 s (28 atoms, 15 k-points, 5 steps) to 9.6 min (112 atoms, 8 k-points, 4 steps) on 16 vCPUs, summing to 28 min.", "r²SCAN+rVV10 relaxation in a fixed cell (168 atoms, 8 k-points, cell with vacuum, 7 steps): 17 min on 32 vCPUs (Intel Xeon).", "r²SCAN+rVV10 single point, 12 runs: from 15 s (28 atoms, 54 k-points) to 8.4 min (168 atoms, 15 k-points, cell with vacuum) on 16 vCPUs, summing to 23 min.", "r²SCAN+rVV10 single point, 3 runs: from 49 s (14 atoms, 126 k-points) to 90 s (28 atoms, 6 k-points, cell with vacuum) on 4 vCPUs, summing to 3.2 min.", "r²SCAN+rVV10 single point with band energies, 3 runs (cell with vacuum): from 88 s (56 atoms, 18 k-points, bands at 18 k-points) to 4.0 min (84 atoms, 12 k-points, bands at 13 k-points) on 16 vCPUs (AMD EPYC), summing to 8.9 min.", "r²SCAN+rVV10 single point with band energies, 2 runs (14 atoms, bands at 1 k-point): 18 s (75 k-points) and 26 s (64 k-points) on 4 vCPUs.", "HSE06 single point with band energies (14 atoms, 75 k-points, bands at 3 k-points): 48 s on 16 vCPUs (AMD EPYC).", "HSE06 single point, 3 runs (cell with vacuum): from 98 s (28 atoms, 6 k-points) to 3.8 min (56 atoms, 3 k-points) on 16 vCPUs, summing to 8.1 min.", "Together these used 31 vCPU-hours.", "These runs were for 4 cuts of its faces together."]}}